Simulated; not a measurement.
{"formula": "Co2IrGa", "space_group": "F-43m", "property": "Bader charges", "method": {"name": "r²SCAN, with Bader's analysis of the density", "program": "our DFT code", "known_error": "In our tests on over 100 crystals, our DFT code's and VASP's mean charges of an element differed by 0.01 e in the median, and by about 0.3 e at most, in perchlorates, where our DFT code's match a calculation with all the electrons."}, "notes": ["Sites are numbered by element in the order of the structure's list, and are given only where an element's atoms differ by 0.05 e or more.", "A Bader charge is not an oxidation state: in a salt it's usually smaller, and in an alloy it also counts how the atoms share the space.", "Our own script averages the atoms' charges, and gives any maximum of the density on a bond between two like atoms of a non-metal or metalloid to those atoms.", "Electrons between the atoms, as in an electride, count as an atom's unless the density has a maximum there.", "The values leave out spin–orbit coupling.", "The remaining notes are on the crystal's structure and ground state.", "r²SCAN puts the magnetic metals Cr, Fe and Co too low in energy beside many of their compounds, so one that has been made can seem unstable, most of all where that element is among its competing phases.", "r²SCAN can give a metal moments that are too large, or that the real one lacks, and can choose the wrong order."], "caution": "The crystal's structure or ground state is in some doubt; see the notes after the results.", "values": {"mean_charges_e": {"Co": 0.27, "Ir": -1.14, "Ga": 0.6}, "charges_of_unlike_sites_e": {"Co1": 0.18, "Co2": 0.36}, "mean_basin_volumes_Å3": {"Co": 10.6, "Ir": 18.5, "Ga": 10.5}}, "structure": {"cell": {"a": 5.857}, "sites": [["Co", "4a", 0, 0, 0], ["Co", "4c", 0.25, 0.25, 0.25], ["Ir", "4b", 0.5, 0.5, 0.5], ["Ga", "4d", 0.75, 0.75, 0.75]], "relaxed_in": "r²SCAN", "starting_structure": "a calculated one from the Alexandria database"}, "ground_state": {"method": "r²SCAN", "program": "our DFT code", "energy_above_hull_meV_per_atom": 78, "magnetic_order": "ferromagnetic"}, "notes_on_the_results": {"notes": ["The remaining notes are on the crystal's structure and ground state.", "Spin–orbit coupling takes the ground state's density of states at the Fermi level from 0.89 to 0.49 per eV per atom. So large a change may come from a sharp peak, and is then unreliable."]}, "run_times": {"this_property": ["Our DFT code, r²SCAN single point with Bader charges (4 atoms, 16×16×16 k-mesh, spin-polarised): 48 s on 4 vCPUs (AMD EPYC)."]}}